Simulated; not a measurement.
{"fragment": "AlH3(N(CH3)3)", "formula": "AlC3H12N", "covered_by": "CH2CHCH2*, 3 in the cell, or 3.2 a nm²", "face": "NiAl(110)", "about": "Part of a network of reactions for the thermal atomic layer deposition of NiAl on itself. The slab was cut from the crystal at rev-vdW-DF2's lattice (a = 2.881 Å), and is 6.2 Å thick, with its lowest 50% of atoms held and Al and Ni outermost. In rev-vdW-DF2 it had the lowest surface energy of 8 endings of 5 low-index faces that aren't polar, each in its smallest cell, at chemical potentials midway between those of the film's equilibria with its two neighbouring solids. In rev-vdW-DF2's tests of this slab with Cl, CO and an adatom, a finer k-mesh than the energies' moved an energy of adsorption by up to 0.02 eV (1.2%), a wider cell (where the site was the same) by 0.01 eV (1.1%), and more held layers by 0.04 eV (2.9%), where the percentages are of those energies' mean size.", "method": "Plane-wave PAW DFT in our DFT code. rev-vdW-DF2 made the structures and vibrations, from starts that learned potentials proposed, and r²SCAN+rVV10, optB88-vdW and RPBE are single points on those structures. optB88-vdW is close kin to rev-vdW-DF2, so their agreement shows little. RPBE has no dispersion, so it binds large fragments too weakly, to the slab and to each other. A star marks what is adsorbed. Energies are electronic, with no zero-point energy unless they say so. PET-MAD ran with D3 dispersion. The slab is Al32Ni32, with its lowest 32 atoms held, in a cell of 0.94 nm² by 25 Å, with a dipole correction. Its k-mesh is 2×2 shifted for structures and 3×3 for energies, which are extrapolated from a Gaussian smearing of 0.2 eV. Each energy had a search for lower electronic states. rev-vdW-DF2's also tested for a magnet, and the other methods have spin only where it found one. In a bond or a structure the slab's atoms are marked (s) and the layer's (l), and z is from the slab's highest atom under the layer alone. Atoms count as bonded within 1.22 times the sum of their covalent radii plus 0.1 Å, and hollows of different stacking aren't told apart. Wavenumbers are with the slab held still, so by the reduced mass the stretch of a bond to one of its atoms is too low, by up to about half where that atom is much the lighter. The layer is held still too, so the stretch of a heavy atom's bond to one of its light atoms can be several times too low. The layer's copies are spectators, and whatever the equation names is added to them. Every structure has that same count, which stay whole on the slab but are arranged anew, and its energy is taken against the layer alone, as its own search arranged it, which needn't be the lowest way. What is added can squeeze the spectators into the rest of a small cell, which can cost more than on a wide face at this coverage. Only a metal atom that is added, bare or in a complex, may bond to spectators, and not if one of its ligands is their like. Any other bond to one counts as another species, and so as another step. Whether such a layer would form, or last at a process's temperature, isn't tested here.", "the_layer_alone_in_rev-vdW-DF2": {"copies_by_their_bonds": {"C to 1 Ni (×3)": 2, "C to 1 Al; C to 1 Ni (×2)": 1}}, "known_errors": ["Against 9 binding energies of H, O and small molecules on Ru, Rh and Ir, derived from measurements, the mean absolute error was 0.33 eV (29% of the mean size) in rev-vdW-DF2, 0.49 (43%) in r²SCAN+rVV10, 0.33 (29%) in optB88-vdW and 0.29 (25%) in RPBE. In rev-vdW-DF2, all of them were too strong. RPBE's error is mostly that of NH₃ and two alkanes, which it binds too weakly or not at all. In rev-vdW-DF2, 7 differences between them of over 0.2 eV (0.61 on average) were 25% off, and 100% had the right sign. So rev-vdW-DF2 missed our pass mark (0.2 eV and 25%, with differences under 50% off and 85% right in sign). Trends between faces are barely tested. No measured case had a halogen, a precursor or a large ligand, or was on Mo or a compound.", "In all 26 whole reactions that were checked against tabulated enthalpies (of metal halides, carbonyls and RuO₄), all four methods put the way from the gaseous precursor to the film too far uphill, by a mean 1.6 to 1.9 eV a molecule (47% to 57% of the mean size). Their spread doesn't show this error, and how it's shared among the steps is unknown.", "That check is of clean faces. Among spectators only two values were checked, water's binding among O on Ru and CO's barrier to burning among O on Rh (with 0.44 of a layer, against the measured 0.5), and the mean absolute error was 0.18 eV (20% of the mean size) in rev-vdW-DF2, 0.33 (37%) in r²SCAN+rVV10, 0.18 (21%) in optB88-vdW and 0.27 (30%) in RPBE. These are too few for a pass.", "A lower arrangement may exist. A fragment that is no step's reactant has seldom had such a start.", "Of 161 random states and tops on covered faces, a search twice as long from another seed found one lower by over 0.1 eV for 29 (18%), by 1.12 eV at most, and only a higher one for 25. It found one for 1 of the 2 that had none.", "In 14 random cases with no spin in the narrower cells, VASP's r²SCAN+rVV10 gave the saddles' heights over their two ends within 0.008 eV of this program's on average (1.0% of their mean size), and 0.04 eV at worst."], "search": "The learned potential PET-MAD relaxed 56 starts, and then 32 changes to the lowest. The starts brought the free molecule down onto the layer or into a hole in it, or took its poses from the clean face, so a lower form may lie behind a barrier. Some were set aside, as it broke up (1 start). Another learned potential relaxed the lowest again. DFT relaxed 6 of the proposed structures.", "reaction": "AlH3(N(CH3)3)(g) → AlH3(N(CH3)3)*", "its_energy_eV": {"covered": {"rev-vdW-DF2": -1.5, "r²SCAN+rVV10": -1.86, "optB88-vdW": -1.44, "RPBE": -0.09, "range": "1.77 eV, 145% of their mean size (0.42 eV without RPBE)", "signs": "agree"}, "clean": {"rev-vdW-DF2": -1.94, "r²SCAN+rVV10": -2.34, "optB88-vdW": -1.83, "RPBE": -1.05}}, "rise_from_the_clean_face_eV": {"rev-vdW-DF2": 0.44, "r²SCAN+rVV10": 0.48, "optB88-vdW": 0.39, "RPBE": 0.97, "range": "0.58 eV, 102% of their mean size (0.09 eV without RPBE)", "signs": "agree"}, "entrance": "PET-MAD pressed the molecule through the layer onto the slab and lifted it off in several ways, and DFT relaxed only the highest point of the lowest one or two, with the height of its centre held and springs that keep its bonds from stretching far, which can raise it. A point whose layer then moved by over 0.8 Å is passed over, so the easiest way in may be lower. It lay 3.4 Å from the slab, and at -0.30 eV against the free molecule in rev-vdW-DF2. So no clear barrier over the gas was seen, but the potential may hide one further in.", "in_rev-vdW-DF2": {"bonded": "Al to 2 Al and 2 Ni; H to 1 Al; H to 1 Ni (×2)", "bonded_on_the_clean_face": "Al to 2 Al and 2 Ni; H to 1 Ni (×2)", "bonds_to_the_slab_Å": {"Al1–Ni(s)": [2.35, 2.39], "Al1–Al(s)": [2.59, 3.15], "H15–Al(s)": [1.97], "H16–Ni(s)": [1.63], "H17–Ni(s)": [1.61]}, "own_bonds_Å": {"Al1–N6": 2.07, "C2–N6": 1.49, "N6–C7": 1.48, "N6–C11": 1.49, "Al1–H15": 1.67, "Al1–H16": 1.73, "Al1–H17": 1.77}, "bader_charge_e": 0.2, "bader_charges_e": {"Al1": 2.15, "C2": 0.28, "N6": -1.12, "C7": 0.28, "C11": 0.28}, "work_function_eV": {"the_layer_alone": 3.77, "with_it": 2.25}, "wavenumbers_cm-1": "60 73 74 129 163 173 250 268 284 297 314 345 365 413 417 421 502 617 786 814 975 983 1032 1073 1083 1095 1157 1213 1225 1227 1384 1388 1414 1423 1426 1435 1437 1444 1449 1457 1465 1564 2921 2922 2927 3004 3007 3008 3039 3040 3041", "to_the_nearest_spectators_Å": ["H15–H(l) 2.03", "H16–H(l) 2.13", "H10–H(l) 2.18"], "structure_Å": "Al1 0.00 0.00 1.73; C2 1.18 0.88 4.20; H3 1.20 1.89 3.76; H4 2.05 0.32 3.83; H5 1.22 0.95 5.30; N6 -0.06 0.18 3.79; C7 -1.24 0.94 4.27; H8 -1.20 1.05 5.36; H9 -1.25 1.93 3.80; H10 -2.16 0.40 4.00; C11 -0.08 -1.18 4.39; H12 -1.00 -1.71 4.08; H13 0.79 -1.75 4.03; H14 -0.05 -1.11 5.49; H15 1.38 -0.94 1.80; H16 -1.34 -1.07 1.49; H17 0.35 1.72 1.48; Al(s) 1.43 -1.05 -0.17; Al(s) -2.04 1.39 -0.24; Ni(s) -1.16 -0.96 -0.13; Ni(s) 0.46 1.42 -0.10; H(l) 2.63 -2.44 2.38; H(l) -2.15 -2.81 2.41; H(l) -3.09 1.21 2.20"}, "run_times": ["a search for a fragment's layers with the learned potential PET-MAD (144 atoms): 3,710 s on 16 vCPUs (Intel Xeon).", "anneals by molecular dynamics, and relaxations with a learned potential, and not DFT (88 atoms): 107 s on one shared H100.", "relaxations with a learned potential, and not DFT, 2 runs (88 to 105 atoms): 1 to 2 s each on one shared H100.", "rev-vdW-DF2 relaxation of a slab in our DFT code, 11 runs (88 to 105 atoms): 68 to 289 s each on 16 vCPUs (AMD EPYC, Intel Xeon).", "rev-vdW-DF2 single point on a slab in our DFT code, with a search for lower electronic states, 6 runs (88 to 105 atoms): 22 to 503 s each on 16 vCPUs (AMD EPYC, Intel Xeon).", "a search for a fragment's poses with the learned potential PET-MAD (81 atoms): 918 s on 16 vCPUs (AMD EPYC).", "a search for a fragment's poses among spectators with the learned potential PET-MAD (105 atoms): 1,129 s on 16 vCPUs (Intel Xeon).", "r²SCAN+rVV10 single point on a slab in our DFT code, with a search for lower electronic states, 4 runs (88 to 105 atoms): 129 to 154 s each on 16 vCPUs (AMD EPYC, Intel Xeon).", "optB88-vdW single point on a slab in our DFT code, with a search for lower electronic states, 4 runs (88 to 105 atoms): 42 to 71 s each on 16 vCPUs (AMD EPYC, Intel Xeon).", "RPBE single point on a slab in our DFT code, with a search for lower electronic states, 4 runs (88 to 105 atoms): 24 to 47 s each on 16 vCPUs (AMD EPYC, Intel Xeon).", "rev-vdW-DF2 force constants of an adsorbate by finite differences in our DFT code, 3 runs (105 atoms): 402 to 1,060 s each on 16 vCPUs (Intel Xeon).", "rev-vdW-DF2 relaxation with a molecule's height held in our DFT code, with the learned potential PET-MAD choosing the steps, 2 runs (105 atoms): 97 to 136 s each on 16 vCPUs (AMD EPYC)."]}